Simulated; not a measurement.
{"formula": "Ta3Ga2N", "space_group": "P4_132", "property": "optical response and colour of a metal", "method": {"name": "r²SCAN", "program": "dft", "known_error": "In our tests on 21 metals, its reflectance near 633 nm missed the measured one by 4 percentage points in the median, but by 19 to 28 in copper, TiN and AuAl₂, and in an earlier test by 38 in VN."}, "notes": ["The spectrum is that of independent particles, without local fields or spin–orbit coupling. The free electrons' damping isn't calculated, but taken as 0.1 eV. The transitions between bands are smeared by 0.1 eV, and their lifetimes, which would smooth peaks and dips, are left out.", "A reflectance is a flat surface's at normal incidence, and the colour is that of its mirror reflection in daylight. They and ε are means over polarisations. The film is free-standing and has that mean ε, and the sunlight is AM1.5G. The sphere is far smaller than the wavelength, and a value for a range is a mean over photon energy.", "The lowest plasmon is taken as the first energy at which ε₁ rises through zero with an ε₂ under 2, or under 5 if that zero is sharp. The strongest peak of energy loss can lie far higher. Over 8 eV ε₁ often grazes zero, so the plasmon can be many eV wide, and another zero could have counted. Its energy hasn't been tested against measurement."], "structure": {"cell": {"a": 6.98}, "sites": [["Ta", "12d", 0.125, 0.2041, 0.4541], ["Ga", "8c", 0.0689, 0.0689, 0.0689], ["N", "4a", 0.375, 0.375, 0.375]], "relaxed_in": "r²SCAN", "starting_structure": "a calculated one from the Alexandria database"}, "values": {"unscreened_plasma_energy_of_free_electrons_eV": 1.92, "lowest_plasmon_eV": 20.16, "interband_onset_eV": null, "reflectance_percent": {"450 nm": 49, "550 nm": 54, "633 nm": 52, "650 nm": 52}, "permittivity_at_633_nm": {"ε1": 5.5, "ε2": 22}, "interband_ε2": {"0.5 eV": 102, "0.75 eV": 64, "1 eV": 51, "1.25 eV": 28, "1.5 eV": 24, "2 eV": 23, "3 eV": 18, "5 eV": 12}, "colour_CIELAB": {"L*": 78, "a*": -2, "b*": 4, "C*": 4}, "sunlight_absorbed_by_an_opaque_piece_percent": 43, "daylight_through_a_10_nm_film_percent": 20, "absorption_of_a_small_sphere_in_water_um2_per_um3": {"400 to 700 nm": 12, "700 to 1350 nm": 4.9}, "mean_interband_ε2_from_800_to_2500_nm": 51}, "ground_state": {"method": "r²SCAN", "program": "dft", "energy_above_hull_meV_per_atom": 52, "magnetic_order": "none"}, "notes_on_the_results": {"notes": ["The mean ε₁ first rises through zero at 0.75 eV, but with an ε₂ of 65 that is too damped to count as a plasmon. The lowest zero that is sharp, or has little loss, is the plasmon at 20.16 eV.", "The mean ε₂ of the transitions between bands is already over 1 at 0.3 eV, the lowest energy that is looked at, so no onset is given. A clear window, in which it stays under 1 just above the plasmon, is looked for only where the plasmon lies under 5 eV.", "The absorption of a small sphere of it in water has no strong, clear peak between 0.5 and 5 eV, but rises to 43 μm² per μm³ by 5 eV. The sphere's plasmon needs ε₁ near −3.5 and a small ε₂."]}, "run_times": {"this_property": ["r²SCAN single point with independent-particle optics (24 atoms, 256 k-points, 307 bands, k·p interpolation between the k-points): 4.5 min on 4 vCPUs (AMD EPYC)."]}}